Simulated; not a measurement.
{"formula": "La2NiRh4Sb3", "space_group": "P-4m2", "property": "orbital make-up of the electronic states", "method": {"name": "r²SCAN, with Löwdin's projections of the states", "program": "our DFT code", "known_error": "In our tests on 61 crystals, our DFT code and VASP agreed within 0.05 eV on a centre and 1 point on a share nine times in ten, but another choice of orbitals often changes a share by 10 to 60% of itself, and typically moves a centre by 0.1 eV, or by 0.3 for an early metal's d and 0.7 for a metal's p."}, "notes": ["Our DFT code projects the states on free atoms' orbitals, made orthogonal by Löwdin's method, and our own script averages over energy, so counts and shares are approximate.", "A shell's centre is the mean energy of the middle 80% of its filled states, over all its element's atoms, and its marks are the means around their 10% and 90% points. Its count includes its share of the bonds, so a formally empty shell has one too.", "Energies are from the Fermi level, and states are counted down to −12 eV, or −17 for La 5d, Sb 5s and Sb 5p. A shell may have gaps between its marks, so its centre is a mean and needn't be a level. Weight in a distant band can pull a mark far out, and the centre too.", "Densities of states are of both spins, and are converged to about 5%, except beside narrow peaks and in dips. Those at the Fermi level are averaged over about 0.1 eV, so beside a steep edge they take in its tail.", "The rest of the states lies in shells that aren't named, such as most elements' outer s, or in no orbital, as between the atoms. Most metals' empty p shells aren't projected on, so their neighbours' counts and shares take in part of that weight.", "The d shell of La is wide enough to take in part of the neighbours' states, so its weight in the filled states and at the Fermi level can be too high.", "The f shell of La is empty in the free atom, so its count is mixed in from other states, and its weight in the filled states and at the Fermi level depends much on the projection.", "These states are calculated without spin–orbit coupling, which would split Sb 5p.", "The remaining notes are on the crystal's structure and ground state.", "r²SCAN can give a metal moments that are too large, or that the real one lacks, and can choose the wrong order."], "caution": "The crystal's structure or ground state is in some doubt; see the notes after the results.", "structure": {"cell": {"a": 4.398, "c": 10.65}, "sites": [["La", "2g", 0, 0.5, 0.2376], ["Ni", "1a", 0, 0, 0], ["Rh", "1c", 0.5, 0.5, 0.5], ["Rh", "1d", 0, 0, 0.5], ["Rh", "2g", 0, 0.5, 0.8775], ["Sb", "1b", 0.5, 0.5, 0], ["Sb", "2g", 0, 0.5, 0.6364]], "relaxed_in": "r²SCAN", "starting_structure": "a calculated one from the Alexandria database"}, "values": {"filled_shells": {"La 5d": {"electrons_per_atom": 2.2, "centre_eV": -2.48, "lower_mark_eV": null, "upper_mark_eV": -0.3}, "La 4f": {"electrons_per_atom": 0.2, "centre_eV": -1.85, "lower_mark_eV": -4.7, "upper_mark_eV": -0.3}, "Ni 3d": {"electrons_per_atom": 8.8, "centre_eV": -1.69, "lower_mark_eV": -3.2, "upper_mark_eV": -0.5}, "Rh 4d": {"electrons_per_atom": 8.5, "centre_eV": -2.66, "lower_mark_eV": -4.6, "upper_mark_eV": -1.1}, "Sb 5s": {"electrons_per_atom": 1.5, "centre_eV": -10.28, "lower_mark_eV": -10.7, "upper_mark_eV": -6.6}, "Sb 5p": {"electrons_per_atom": 3.3, "centre_eV": -3.83, "lower_mark_eV": -5.4, "upper_mark_eV": -0.9}}, "states_at_the_fermi_level_per_eV_per_atom": 0.66, "mean_states_per_eV_per_atom_in_ranges_from_the_fermi_level": {"−1.5 to 0 eV": 0.94, "−0.3 to 0 eV": 0.67, "0 to 0.3 eV": 0.79, "0 to 1.5 eV": 0.56}, "shares_at_the_fermi_level_percent": {"Rh 4d": 39, "Ni 3d": 21, "La 5d": 17, "Sb 5p": 14, "La 4f": 2, "Sb 5s": 1, "the rest": 6}, "states_at_the_fermi_level_per_eV_per_atom_of_its_element": {"La 5d": 0.55, "La 4f": 0.069, "Ni 3d": 1.41, "Rh 4d": 0.64, "Sb 5s": 0.017, "Sb 5p": 0.31}}, "ground_state": {"method": "r²SCAN", "program": "our DFT code", "energy_above_hull_meV_per_atom": 12, "magnetic_order": "ferromagnetic", "kind_of_order_is_decided_in_this_method": false}, "notes_on_the_results": {"notes": ["Part of La 5d lies far down, among the s bands, which pull its lower mark down to −7.1 eV, so that isn't given as a value.", "Within 1.5 eV of the Fermi level the density of states, per eV and atom and averaged over about 0.1 eV, is highest (1.20) at −0.95 eV. Within 1.5 eV of the Fermi level it is lowest (0.39) at +0.85 eV.", "The remaining notes are on the crystal's structure and ground state.", "The magnetic order is undecided, since the lowest states are too close to rank with confidence."]}, "run_times": {"this_property": ["Our DFT code, r²SCAN single point with density of states (10 atoms, 256 k-points, 1,575-point k-mesh for the density of states, spin-polarised): 1.9 min on 16 vCPUs (AMD EPYC)."]}}